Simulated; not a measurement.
{"formula": "MoTe2", "space_group": "P-6m2", "property": "piezoelectric response", "method": {"name": "r²SCAN+rVV10, from the Berry phases and stresses of strained cells, the Born charges and the vibrations at Γ, at 0 K, with the response to a field in r²SCAN", "program": "dft", "known_error": "In our tests of r²SCAN on three crystals like wurtzite, d₃₃ was 2 to 20% from the measured one, and a soft crystal's coefficients, or those whose electrons' and atoms' parts largely cancel, can be much further off."}, "notes": ["The coefficients are the independent ones of one domain, in Voigt's notation, with x along a and y in the plane of a and b. e is for a held strain, and d for a free crystal.", "The values leave out spin–orbit coupling.", "The remaining notes are on the crystal's structure and ground state.", "Without spin–orbit coupling, a narrow gap in r²SCAN+rVV10 of a compound of Sb, Te, Hg or Tl can be too wide as well as too narrow."], "caution": "Some of these results are doubtful; see the notes after them.", "values": {"largest_longitudinal_e_C_per_m2": null, "largest_longitudinal_d_pC_per_N": null, "largest_shear_d_pC_per_N": null, "size_of_hydrostatic_d_pC_per_N": null, "largest_longitudinal_g_mV_m_per_N": null, "largest_thickness_coupling_k2_percent": null, "largest_shear_thickness_coupling_k2_percent": null, "largest_clamped_film_e31f_C_per_m2": null, "largest_harvesting_figure_GPa": null, "e_C_per_m2": null, "d_pC_per_N": null}, "structure": {"cell": {"a": 3.54, "c": 22.015}, "sites": [["Mo", "1a", 0, 0, 0], ["Mo", "2h", "1/3", "2/3", 0.3222], ["Te", "2g", 0, 0, 0.2406], ["Te", "2g", 0, 0, 0.4037], ["Te", "2h", "1/3", "2/3", 0.0815]], "relaxed_in": "r²SCAN+rVV10", "starting_structure": "a calculated one from the Alexandria database"}, "ground_state": {"method": "r²SCAN+rVV10", "program": "dft", "energy_above_hull_meV_per_atom": 11, "magnetic_order": "none"}, "notes_on_the_results": {"notes": ["No reliable coefficients were found. With the atoms free, the lowest eigenvalue of the elastic constants, which counts a shear's constant twice, is −125.1 GPa, and still −11.0 GPa with the vibrations and strains stiffened by their likely error, so in this method the structure is mechanically unstable. The lowest eigenvalue belongs to the strain ε₄, with x along a and y in the plane of a and b. What the strained cells gave in r²SCAN+rVV10 follows. Those numbers are for a cell that is held in this shape, and don't count as results. Elastic constants, with the atoms free and no field: C₁₁ = 124, C₁₂ = 30.5, C₁₃ = 8.6, C₃₃ = 37.7 and C₄₄ = −62.5 GPa. Piezoelectric stress coefficient, with x along a and y in the plane of a and b: e₂₂ = 0.20 C/m².", "The lowest vibration at Γ, at 7 cm⁻¹, is too near zero to tell whether the crystal would distort.", "The remaining notes are on the crystal's structure and ground state.", "The crystal lies 11 meV per atom above another structure of this formula, a measured one (COD 9009147) in space group P6_3/mmc."]}, "run_times": {"this_property": ["r²SCAN+rVV10 finite-difference Γ-point phonons with their ground state (9 atoms, 162 k-points): 72 s on 16 vCPUs (AMD EPYC).", "r²SCAN DFPT permittivity and Born charges with their ground state (9 atoms, 162 k-points, further k-points of its own for the field's response): 23 s on 16 vCPUs (AMD EPYC).", "r²SCAN+rVV10 single point with Berry-phase polarisation, 3 runs (9 atoms, 200 k-points): 82 to 88 s each on 4 vCPUs (AMD EPYC), summing to 4.2 min.", "r²SCAN+rVV10 single point with Berry-phase polarisation, 2 runs (9 atoms, 200 k-points): 52 to 54 s each on 16 vCPUs (AMD EPYC).", "Together these used 71 vCPU-minutes."]}}